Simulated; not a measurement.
{"material": "amorphous Si₅₂N₃₄H₁₄ at 2.393 g/cm³", "nominal_atomic_percent": {"H": 14.0, "N": 34.0, "Si": 52.0}, "how_its_cells_were_made": "Learned potentials (NEPs) cooled 6 melts of about 110 atoms (starting temperature 3300 to 4000 K) at 7.2 to 32 K/ps, at the stated density. Of several coolings of each, the amorphous one of lowest energy was annealed by the learned potential PET-MAD. The amorphous ones were 5 from NEP89 and 1 from the NEP fitted to PBEsol. VASP, in r²SCAN+rVV10 without spin, then relaxed each glass's atoms at 0 K. Springs hindered gas molecules from forming while it was hot. The density is an input. So fast a quench leaves far more dangling bonds than a real film has, and the composition may really crystallise or unmix.", "cells": 6, "density": {"method": "It's an input.", "g_per_cm3": 2.39}, "pressure": {"method": "The static pressure at that density, in r²SCAN+rVV10 by our DFT code.", "known_error": "It was within 1.5 GPa of VASP's in 19 films. It depends on the quench, and isn't a prediction of a deposited film's stress.", "gpa": -1.4}, "thermal_conductivity": {"method": "Calculated by the harmonic theory of Allen and Feldman, in r²SCAN+rVV10 without spin, by our plane-wave PAW DFT code. That relaxed each cell's atoms again at its volume, to 0.003 eV/Å, and found its force constants by perturbation theory, at 500 eV and the k-point (¼, ¼, ¼). They were interpolated to 4×4×4 wavevectors, with the long-ranged forces of the Born charges. Those forces are left out in cells 1, 3 and 4, and the levels there are smeared by 0.05 eV. A mode's diffusivity sums its couplings to the others by the heat flux, and we gave that sum's delta function a Gaussian's standard deviation of 1.4 to 1.5 meV, which is four spacings of the lower half of the modes. The modes have Bose–Einstein statistics, and the structure is frozen at every temperature. Anharmonicity, the long free paths of sound waves, any electrons' heat and a film's interfaces are left out.", "known_error": "It failed its check, and can read far too low. For 17 films of silicon nitride, silicon and carbon at room temperature, it gave a median 0.7 of the measured value, and 0.4 to 1.0 for eight in ten. It told them apart no better than one constant does. Hydrogenated silicon came out at a third of the measured value, and a bulk diamond-like carbon at under a tenth. Three carbon films read 0.8 to 1.5 at room temperature, and 0.4 to 0.9 at 100 K.", "numerical_tests": "In tests on ten networks' cells, more k-points moved the value at 300 K by 1% or less, and the Born charges' forces by up to 3%. Twice the atoms raised silicon's by 11%. VASP's force constants, with our own sum, agreed within about 1% in one cell.", "cautions": ["Some of these results are doubtful; see the notes after them."], "at_300_k_w_per_m_k": 0.827, "its_standard_error_over_the_cells": 0.02, "by_cell_at_300_k_w_per_m_k": {"1": 0.817, "2": 0.826, "3": 0.811, "4": 0.809, "5": 0.789, "6": 0.913}, "thermal_diffusivity_at_300_k_mm2_per_s": 0.458, "by_temperature_w_per_m_k": {"100 K": 0.383, "150 K": 0.562, "200 K": 0.684, "250 K": 0.768, "300 K": 0.827, "400 K": 0.903, "500 K": 0.946, "600 K": 0.972}, "notes_on_the_results": {"cautions": ["In cells 1, 2, 3, 4 and 6, halving or doubling the Gaussian changes the value at 100 K by 11 to 15%.", "Cell 4: Its response to a field was very uneven, or off by over 10% by the program's estimate, so it was run again without the field."]}}, "minimum_thermal_conductivity": {"method": "Cahill and Pohl's formula, for comparison, with the speeds of sound from Voigt's averages of VASP's r²SCAN+rVV10 elastic constants. For those a learned potential proposed how the ions follow a strain.", "known_error": "For 17 films, the value at 300 K was a median 0.75 of the measured one, and 0.55 to 1.5 for eight in ten. It told them apart no better than one constant does.", "longitudinal_and_transverse_speeds_km_per_s": [8.15, 4.81], "at_300_k_w_per_m_k": 1.3, "at_high_temperature_w_per_m_k": 1.7}, "thermodynamics": {"method": "Our harmonic sums over the same r²SCAN+rVV10 modes of our DFT code, at constant volume.", "known_error": "They weren't checked against measurements. They leave out anharmonicity, expansion, the glass transition and the configurational entropy.", "heat_capacity_j_per_g_k": {"100 K": 0.223, "150 K": 0.388, "200 K": 0.533, "250 K": 0.655, "300 K": 0.754, "400 K": 0.899, "500 K": 0.993, "600 K": 1.06}, "vibrational_entropy_at_300_k_j_per_k_and_mole_of_atoms": 12.3, "zero_point_energy_mev_per_atom": 112.0}, "vibrations": {"method": "Our sums over the same harmonic r²SCAN+rVV10 modes and Allen–Feldman diffusivities of our DFT code, with the cells pooled. A participation ratio is 1 where all atoms share a mode's energy equally.", "known_error": "They weren't checked against measurements. In four cells of various glasses, VASP's wavenumbers agreed within about 5 cm⁻¹ (root mean square). So small a cell describes the lowest band poorly, and overstates a localised mode's participation ratio.", "columns": ["per cent of the modes", "their mean diffusivity in mm²/s", "per cent of the conductivity at 300 K", "their mean participation ratio at Γ", "per cent of the infrared intensity at Γ, by the Born charges of cells 2, 5 and 6"], "by_wavenumber_per_cm": {"0 to 200": [13.1, 0.842, 39.4, 0.33, 0.5], "200 to 400": [25.9, 0.523, 42.3, 0.43, 3.0], "400 to 600": [21.3, 0.263, 13.7, 0.32, 9.3], "600 to 800": [13.3, 0.107, 2.3, 0.15, 22.5], "800 to 1000": [17.5, 0.124, 2.1, 0.17, 49.3], "1000 to 1200": [4.1, 0.086, 0.2, 0.09, 7.1], "1200 to 1400": [0.1, 0.044, 0.0, 0.02, 0.9], "1400 to 1600": [0.1, 0.033, 0.0, 0.01, 0.9], "1600 to 1800": [0.2, 0.013, 0.0, 0.01, 2.1], "1800 to 2000": [0.1, 0.001, 0.0, 0.01, 0.2], "2000 to 2200": [1.8, 0.002, 0.0, 0.01, 1.8], "2200 to 2400": [2.2, 0.002, 0.0, 0.01, 1.9], "3200 to 3400": [0.1, 0.0, 0.0, 0.01, 0.0], "3400 to 3600": [0.5, 0.0, 0.0, 0.01, 0.4]}}, "dielectric_response": {"method": "Perturbation theory in r²SCAN+rVV10 by our DFT code, on a shifted 2×2×2 mesh, with the ions' part from the harmonic modes at Γ. One soft mode can dominate that part in a cell, so these are medians over cells 2, 5 and 6.", "known_error": "These weren't checked against measurements, and defect levels in a quenched cell's gap can inflate them. In 16 cells the electronic constant was a median 7% above that of a method in VASP, and the static one 11%.", "electronic_dielectric_constant": 7.04, "static_dielectric_constant": 10.1, "mean_born_charges_e": {"H": -0.44, "N": -2.83, "Si": 1.95}}, "run_times": ["r²SCAN+rVV10 relaxation, perturbation theory and Allen–Feldman sums in our DFT code, 3 runs (109 to 112 atoms): 712 to 794 s each on 16 vCPUs (AMD EPYC).", "r²SCAN+rVV10 relaxation, perturbation theory with a field and Allen–Feldman sums in our DFT code, 4 runs (108 to 112 atoms): 758 to 818 s each on 16 vCPUs (AMD EPYC)."]}